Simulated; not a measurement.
{"formula": "Dy2O3", "space_group": "Ia-3", "property": "point defect", "of": {"defect": "interstitial Ru"}, "method": {"name": "DD-RSH-CAM supercell at one k-point, with the atoms relaxed from where r²SCAN left them after a search in PBEsol, and corrected for its size, with r²SCAN's changes of energy in a larger supercell of 160 atoms", "program": "VASP 6.6.1, with our DFT code for the band gap and the permittivities, and pydefect 0.10.1 for the correction", "known_error": "Only four levels of V to Ni in semiconductors were checked, which were 0.5 eV from measured ones on average and up to 1.2; those tests had no larger supercell, no relaxation in the hybrid and no 4d or 5d guest. This method failed a later check on impurities of many sorts, though it would have passed without the cases in Ge. It missed 6 of 24 measured levels, and we allowed at most a fifth. With each missed one put at a band edge, it was off by 19% of the gap on average, and a guess of mid-gap by 28%. That leaves out 82 more, which it hadn't settled or hadn't been run for. Of the 17 in hosts other than Ge it missed 3, and was off by 14%, against that guess's 25%."}, "notes": ["Where Ru has a partly filled d or f shell, its levels are less sure, since its starting structures and spins come from semilocal functionals, and a hybrid too can misplace such a shell.", "No charge more positive than +4 was calculated, though it may reach one, so a level may be missing. Each charge's spin was chosen at a k-point that splits degenerate levels, and in PBEsol unless another came close there, so a higher one may be the true one. Only its likeliest places were calculated, so a lower one may have been missed. Only the nearest neighbours are listed, so longer bonds may be left out.", "The remaining notes are on the crystal's structure and ground state.", "Dy is calculated as trivalent, with its 4f electrons held in the core, so their moment and levels are left out. Its PAW file is pslibrary's, regenerated with an added f projector that was set by agreement with VASP.", "The gap in r²SCAN is usually too narrow, but the 4f levels that are left out, above all Pr's and Tb's, can really lie inside a wide gap, and make the real one narrower still."], "caution": "The crystal's structure or ground state is in some doubt; see the notes after the results.", "values": {"host_band_gap_eV": 6.91, "stable_charges": [4, 3, 2, 1, 0, -1, -2], "further_charges_may_be_stable": true, "transition_levels": [{"charges": "+4/+3", "above_valence_band_eV": 1.52, "below_conduction_band_eV": 5.39}, {"charges": "+3/+2", "above_valence_band_eV": 2.5, "below_conduction_band_eV": 4.41}, {"charges": "+2/+1", "above_valence_band_eV": 4.62, "below_conduction_band_eV": 2.29}, {"charges": "+1/0", "above_valence_band_eV": 5.63, "below_conduction_band_eV": 1.28}, {"charges": "0/-1", "above_valence_band_eV": 5.69, "below_conduction_band_eV": 1.22}, {"charges": "-1/-2", "above_valence_band_eV": 5.8, "below_conduction_band_eV": 1.11}], "capture_of_a_carrier": {"charge_before": 3, "captures": "electron", "zero_phonon_line_eV": 4.41, "relaxation_energy_eV": 1.03, "mean_phonon_energy_meV": 59, "huang_rhys_factor": 17.5, "classical_barrier_to_nonradiative_capture_eV": 2.76, "emission_peak_if_radiative_eV": 3.38, "emission_width_at_300_K_eV": 0.64}}, "structure": {"cell": {"a": 10.598}, "sites": [["Dy", "8a", 0, 0, 0], ["Dy", "24d", 0.2825, 0, 0.25], ["O", "48e", 0.0986, 0.141, 0.6295]], "relaxed_in": "r²SCAN", "starting_structure": "a calculated one from the Materials Project"}, "ground_state": {"method": "r²SCAN", "program": "our DFT code", "energy_above_hull_meV_per_atom": 0, "magnetic_order_without_4f_moments": "none"}, "notes_on_the_results": {"notes": ["Charges from +4 to −2 were calculated, in a supercell of 80 atoms whose images lie 10.6 Å apart. There, at one mean-value k-point, away from Γ, VASP relaxed 23 defect structures with PBEsol, and then, with r²SCAN, the best at each charge that the defect held. A relaxation stops, often at its first step in the second functional, once it is predicted to gain under 4 meV more in the first or 8 meV in the second, and that gain is counted. One that runs out of steps may have up to 50 meV left. The size correction (after Kumagai and Oba) uses a static permittivity of 12.8.", "VASP then relaxed the perfect cell and seven of the defect's structures in DD-RSH-CAM, on the same lattice. The perfect cell's atoms moved by up to 0.02 Å, which gained 0.08 eV, and the defect's structures were given the same moves beforehand. The valence-band top is the perfect cell's highest level, moved by r²SCAN's step from its k-point to the true top. The gap of 6.91 eV is DD-RSH-CAM's by our DFT code on r²SCAN's structure, plus the 0.02 eV by which relaxing widened it at the cell's k-point. The 4f electrons of Dy are held in the core, so any band edge, level or trapping that they would bring is left out. DD-RSH-CAM's share of exact exchange falls from 100% at short range to 26% at long range, which is the inverse of the crystal's electronic permittivity, and is half way between at 0.4 Å.", "With r²SCAN, VASP also relaxed the states that are stable or nearly so in a larger supercell, of 160 atoms whose images lie 15.0 Å apart, and corrected them likewise. That changed their energies by +0.17 eV at +4, +0.09 eV at +3, +0.03 eV at +2, 0.00 eV at +1, −0.03 eV at 0, −0.07 eV at −1 and −0.07 eV at −2. DD-RSH-CAM wasn't run in that cell, and its energies at those charges are given the same changes.", "As the Fermi level rises through the gap, the defect's charge goes from +4 to +3, then +2, then +1, then 0, then −1, then −2. (+4/+3) lies 1.52 eV above the valence-band top and 5.39 eV below the conduction-band bottom. (+3/+2) lies 2.50 eV above the valence-band top and 4.41 eV below the conduction-band bottom. (+2/+1) lies 4.62 eV above the valence-band top and 2.29 eV below the conduction-band bottom. (+1/0) lies 5.63 eV above the valence-band top and 1.28 eV below the conduction-band bottom. (0/−1) lies 5.69 eV above the valence-band top and 1.22 eV below the conduction-band bottom. (−1/−2) lies 5.80 eV above the valence-band top and 1.11 eV below the conduction-band bottom.", "Counting from the valence-band top, the study from r²SCAN's energies, in HSE06's gap of 5.5 eV, has (+4/+3) at 0.65 eV; (+3/+2) at 1.48 eV; (+2/+1) at 3.56 eV; (+1/0) at 4.32 eV; (0/−1) at 4.58 eV; (−1/−2) at 4.59 eV. That puts (+4/+3) 4.83 eV, (+3/+2) 4.00 eV, (+2/+1) 1.92 eV, (+1/0) 1.16 eV, (0/−1) 0.91 eV and (−1/−2) 0.90 eV below HSE06's conduction-band bottom.", "At a charge of +2, it has 6 O at 2.16 Å. At a charge of +1, with one unpaired electron and 76% of the atoms' spin on one Ru, it has 6 O at 2.20 to 2.45 Å. At a charge of +3, with one unpaired electron and 92% of the atoms' spin on one Ru, it has 6 O at 2.08 Å. At a charge of 0, it has 4 O at 2.21 Å. At a charge of +4, with two unpaired electrons and 82% of the atoms' spin on one Ru, it has 6 O at 1.95 to 2.05 Å.", "The defect's own relaxation in DD-RSH-CAM gained 0.15 eV at +4, 0.10 eV at +3, 0.04 eV at +2, 0.02 eV at +1, 0.05 eV at 0, 0.10 eV at −1 and 0.12 eV at −2.", "At a charge of +3 the defect can capture an electron from the conduction-band bottom, which frees 4.41 eV. The atoms then move, by 2.4 amu^½ Å in mass-weighted distance, and give 1.03 eV to phonons, so the emission peaks at 3.38 eV. Of that relaxation, 0.35 eV is the correction for the cell's size, mostly for the ions' polarisation beyond it. The motion and its forces are only those within the cell. By the forces that set off that motion, the phonons' mean energy is 59 meV, and so the Huang–Rhys factor is 18. That makes the band 0.58 eV wide at half its height in the cold, and 0.64 eV at 300 K. The two states' parabolas cross 2.8 eV up, which is the classical barrier to capture without light. Any error in DD-RSH-CAM's gap passes into these energies. Stiff modes rule the phonons' mean energy, so the Huang–Rhys factor is a lower bound. This isn't the light of a transition within Ru's own d or f shells, which wasn't calculated. This hybrid's light wasn't checked against measurement.", "The charges 0 and −1 are stable by 0.05 eV at most, which is within this method's error, so they may not all be stable. In our tests on nine oxides of Zn, Cd or main-group metals, DD-RSH-CAM's gap was always wider than the measured one, by 0.7 eV on average. So this gap may be too wide, and levels may lie nearer one edge or both than is given.", "The functionals r²SCAN, HSE06 and DD-RSH-CAM agree that this defect can turn positive (a donor level) or negative (an acceptor level), but not on its charges: in r²SCAN and DD-RSH-CAM it is stable at a charge of +4, +3, +2, +1, 0, −1 and −2; in HSE06 at +4, +3, +2, +1, 0 and −2. A level counts here however deep it is, and needn't dope the crystal. Further charges may be stable in each. Of the levels that can be compared, (+4/+3) differs most: r²SCAN, HSE06 and DD-RSH-CAM put it 12%, 9% and 22% of the way up their gaps, and differ by 13% of the gap. These results aren't independent: each hybrid starts from r²SCAN's structures and spins and tries no other charge, and r²SCAN takes HSE06's band edges.", "Across a series of dopants between the atoms in this crystal, r²SCAN, HSE06 and DD-RSH-CAM mostly agree on the trend of the levels that all three give as values. Among 8 dopants, 32 pairs of those levels have the same charges and lie at least 5% of the gap apart in some functional, and all three put 27 of these pairs in the same order. That leaves out any level that one of them doesn't settle, on which they may agree less. On whether a dopant can turn positive, negative, both or neither anywhere in the gap, they agree for 7 of the 7 whose stable charges all three give.", "The remaining notes are on the crystal's structure and ground state.", "Only estimates put some other structures of this formula higher, so one may still be lower. They rest partly on a stored DFT result in VASP's r²SCAN+rVV10, shifted by a fit to the scale of our DFT code's r²SCAN, and partly on a structure that a learned potential relaxed, and DFT didn't."]}, "run_times": {"this_property": ["Our DFT code, r²SCAN DFPT permittivity and Born charges with their ground state (40 atoms, 3×3×3 k-mesh): 87 s on 16 vCPUs (AMD EPYC).", "Our DFT code, RPA@r²SCAN dielectric matrix at one q-point with its ground state (40 atoms, 1 k-point, 2,483 empty bands, 100 eV screening cutoff): 50 s on 16 vCPUs (AMD EPYC).", "Our DFT code, DD-RSH-CAM single point (40 atoms, 2×2×2 k-mesh): 90 s on 16 vCPUs (AMD EPYC).", "Our DFT code, DD-RSH-CAM's screened stand-in single point with band energies (40 atoms, 2×2×2 k-mesh, bands at 2 k-points): 3.1 min on 16 vCPUs (AMD EPYC).", "Our DFT code, r²SCAN single point (40 atoms, 3×3×3 k-mesh): 10 s on 4 vCPUs (AMD EPYC).", "Our DFT code, HSE06 single point with band energies (40 atoms, 2×2×2 k-mesh, bands at 2 k-points): 2.6 min on 16 vCPUs (AMD EPYC).", "Our DFT code, r²SCAN single point with band energies (40 atoms, 32 k-points, bands at 4 k-points): 18 s on 4 vCPUs (AMD EPYC).", "Our DFT code, r²SCAN DFPT Γ-point phonons, permittivity and Born charges with their ground state (40 atoms, 3×3×3 k-mesh): 9.3 min on 16 vCPUs (AMD EPYC).", "pydefect, finite-size charge corrections, 40 runs: 2 to 3 s each on 4 vCPUs (AMD EPYC), summing to 96 s.", "Its runs, timed or not, include those on the perfect crystal, and the semilocal search for the defect's structures."]}}